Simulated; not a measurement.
{"formula": "RbPu(SO4)2", "space_group": "P2/c", "property": "refractive index and optical absorption", "method": {"name": "r²SCAN by independent particles, moved to HSE06's gap, without excitons, local fields, phonons or spin–orbit coupling", "program": "dft", "known_error": "We have no test on magnets, and in our tests on 54 other crystals with direct gaps over 1.2 eV, it missed the refractive index measured below the gap by 3% on average."}, "notes": ["Spin–orbit coupling, which is left out, splits a partly filled f shell, and may change the gap and this spectrum markedly.", "The onsets share the error of HSE06's gap. We have no test on such magnets, and in our tests on four magnetic dioxides of actinides HSE06 missed the measured gap by 0.3 eV on average.", "Coordinates of k are in the reciprocal axes of the conventional cell.", "The remaining notes are on the crystal's structure and ground state.", "A partly filled 5f shell has several states in r²SCAN, and a calculation can end in one that is up to 0.1 eV per atom above the lowest, with another gap and another ranking of the magnetic orders.", "r²SCAN puts the filled 5f levels of plutonium too high and the empty ones too low, so the real gap may be much wider than r²SCAN's, as it was by 1.5 to 2 eV in our tests of three dioxides.", "With spin–orbit coupling a gap in r²SCAN is usually too narrow, so it needn't be nearer the real one than the gap without.", "r²SCAN can choose the wrong magnetic order, or give one to a crystal that really has none."], "caution": "Some of these results are doubtful; see the notes after them.", "structure": {"cell": {"a": 8.908, "b": 5.279, "c": 7.935, "beta": 94.92}, "sites": [["Rb", "2e", 0, 0.1998, 0.25], ["Pu", "2f", 0.5, 0.1269, 0.25], ["S", "4g", 0.2767, 0.3051, 0.8442], ["O", "4g", 0.1378, 0.2924, 0.9256], ["O", "4g", 0.2744, 0.1346, 0.6946], ["O", "4g", 0.3086, 0.4315, 0.2936], ["O", "4g", 0.4113, 0.2112, 0.957]], "relaxed_in": "r²SCAN", "starting_structure": "a guess, made by putting other elements into another crystal's structure, and relaxing or resizing it with learned potentials"}, "values": {"refractive_index_at_long_wavelengths": 1.6, "electronic_permittivity": 2.54, "refractive_index_at_589_nm": 1.61, "refractive_index_at_589_nm_by_polarisation": {"at 17° from c": 1.58, "at 12° from a": 1.62, "along b": 1.62}, "birefringence_at_long_wavelengths": 0.033, "birefringence_at_589_nm": 0.036, "abbe_number": 74, "onset_of_direct_absorption_at_1_per_μm_eV": 3.69, "onset_above_band_gap_eV": 0.02, "onset_of_direct_absorption_at_10_per_μm_eV": 6.7, "direct_absorption_at_589_nm_per_μm": 0, "efficiency_of_an_ideal_solar_cell_0.5_μm_thick_by_direct_absorption_percent": 0.2}, "ground_state": {"method": "r²SCAN", "program": "dft", "energy_above_hull_meV_per_atom": 0, "magnetic_order": "antiferromagnetic", "kind_of_order_is_decided_in_this_method": false}, "notes_on_the_results": {"notes": ["Every transition is moved up by 2.72 eV, which makes the least direct gap 3.68 eV, as in HSE06. That is also its band gap, to within 0.02 eV.", "The transition across r²SCAN's least direct gap, at the zone-boundary point k = (0, 0.5, 0), is forbidden or nearly so: its Kane energy 2|p|²/m is under 0.01 eV. No transition at that point up to 3.0 eV higher has a mean Kane energy of 1 eV.", "Some polarisation reaches 1 per μm at 3.68 eV, and each has done so by 5.89 eV. But they don't all reach it at once until 6.70 eV.", "Up to 11 eV, the mean ε₂, smoothed by 0.1 eV, has peaks of 0.61 at 6.8 eV, 0.55 at 7.6 eV, 0.73 at 8.8 eV and 0.70 at 9.6 eV.", "The shift exceeds the gap that it corrects, so the strength of the absorption near the edge is uncertain. Where that absorption is strong, the index is uncertain too, even at long wavelengths. In a magnet one shift for all transitions is crude, and those within an ion's own shell, which colour many such crystals, are missing. With Pu, spin–orbit coupling could lower the edge by anything from almost nothing to about 1.2 eV, and no value from this spectrum is corrected for that. If p, d or f levels of Pu form a band edge, spin–orbit coupling mixes them, which can brighten a weak or forbidden transition, though not one that parity forbids, and can shrink the spread between polarisations. r²SCAN misplaces the f levels of Pu, so the transitions from or to them are unreliable.", "The remaining notes are on the crystal's structure and ground state.", "The ground state's moments on plutonium are the spins alone, without the orbital moments that spin–orbit coupling brings. The real moments on plutonium, and their order, may be quite different, or they may vanish.", "The magnetic order is undecided, since the lowest states are too close to rank with confidence."]}, "run_times": {"this_property": ["HSE06 single point with band energies, 2 runs (24 atoms, 24 k-points, bands at 4 k-points, spin-polarised): 11 to 17 min each on 16 vCPUs (Intel Xeon).", "PBEsol+U single point, 2 runs (24 atoms, 12 k-points, spin-polarised): 35 to 60 s each on 4 vCPUs (Intel Xeon).", "PBEsol+U search for the lowest filling of the orbitals (24 atoms, 12 k-points, spin-polarised, light settings): 1.8 min on 4 vCPUs (Intel Xeon).", "r²SCAN single point with independent-particle optics, 2 runs (24 atoms, 120 k-points, spin-polarised): 3.8 min (1 k-point for the optics, 56 empty bands) and 22 min (101 empty bands, k·p interpolation between the k-points) on 16 vCPUs (Intel Xeon).", "Together these used 15 vCPU-hours."]}}